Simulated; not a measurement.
{"fragment": "Ni(PF3)4", "formula": "NiP4F12", "covered_by": "CH3*, 12 in the cell, or 7.3 a nm²", "face": "NiAl(110)", "about": "Part of a network of reactions for the thermal atomic layer deposition of NiAl on itself. The slab was cut from the crystal at rev-vdW-DF2's lattice (a = 2.881 Å), and is 6.2 Å thick, with its lowest 50% of atoms held and Al and Ni outermost. In rev-vdW-DF2 it had the lowest surface energy of 8 endings of 5 low-index faces that aren't polar, each in its smallest cell, at chemical potentials midway between those of the film's equilibria with its two neighbouring solids. In rev-vdW-DF2's tests of this slab with Cl, CO and an adatom, a finer k-mesh than the energies' moved an energy of adsorption by up to 0.02 eV (1.2%), a wider cell (where the site was the same) by 0.01 eV (1.1%), and more held layers by 0.04 eV (2.9%), where the percentages are of those energies' mean size.", "method": "Plane-wave PAW DFT in our DFT code. rev-vdW-DF2 made the structures and vibrations, from starts that learned potentials proposed, and r²SCAN+rVV10, optB88-vdW and RPBE are single points on those structures. optB88-vdW is close kin to rev-vdW-DF2, so their agreement shows little. RPBE has no dispersion, so it binds large fragments too weakly, to the slab and to each other. A star marks what is adsorbed. Energies are electronic, with no zero-point energy unless they say so. PET-MAD ran with D3 dispersion. The slab is Al56Ni56, with its lowest 56 atoms held, in a cell of 1.64 nm² by 27.5 Å, with a dipole correction. Its k-mesh is 2×2 shifted for structures and 3×3 for energies, which are extrapolated from a Gaussian smearing of 0.2 eV. Each energy had a search for lower electronic states. rev-vdW-DF2's also tested for a magnet, and the other methods have spin only where it found one. In a bond or a structure the slab's atoms are marked (s) and the layer's (l), and z is from the slab's highest atom under the layer alone. Atoms count as bonded within 1.22 times the sum of their covalent radii plus 0.1 Å, and hollows of different stacking aren't told apart. Wavenumbers are with the slab held still, so by the reduced mass the stretch of a bond to one of its atoms is too low, by up to about half where that atom is much the lighter. The layer is held still too, so the stretch of a heavy atom's bond to one of its light atoms can be several times too low. The layer's copies are spectators, and whatever the equation names is added to them. Every structure has that same count, which stay whole on the slab but are arranged anew, and its energy is taken against the layer alone, as its own search arranged it, which needn't be the lowest way. What is added can squeeze the spectators into the rest of a small cell, which can cost more than on a wide face at this coverage. Only a metal atom that is added, bare or in a complex, may bond to spectators, and not if one of its ligands is their like. Any other bond to one counts as another species, and so as another step. Whether such a layer would form, or last at a process's temperature, isn't tested here.", "the_layer_alone_in_rev-vdW-DF2": {"copies_by_their_bonds": {"C to 1 Al": 7, "C to 1 Al and 2 Ni": 5}}, "known_errors": ["Against 9 binding energies of H, O and small molecules on Ru, Rh and Ir, derived from measurements, the mean absolute error was 0.33 eV (29% of the mean size) in rev-vdW-DF2, 0.49 (43%) in r²SCAN+rVV10, 0.33 (29%) in optB88-vdW and 0.29 (25%) in RPBE. In rev-vdW-DF2, all of them were too strong. RPBE's error is mostly that of NH₃ and two alkanes, which it binds too weakly or not at all. In rev-vdW-DF2, 7 differences between them of over 0.2 eV (0.61 on average) were 25% off, and 100% had the right sign. So rev-vdW-DF2 missed our pass mark (0.2 eV and 25%, with differences under 50% off and 85% right in sign). Trends between faces are barely tested. No measured case had a halogen, a precursor or a large ligand, or was on Mo or a compound.", "In all 26 whole reactions that were checked against tabulated enthalpies (of metal halides, carbonyls and RuO₄), all four methods put the way from the gaseous precursor to the film too far uphill, by a mean 1.6 to 1.9 eV a molecule (47% to 57% of the mean size). Their spread doesn't show this error, and how it's shared among the steps is unknown.", "That check is of clean faces. Among spectators only two values were checked, water's binding among O on Ru and CO's barrier to burning among O on Rh (with 0.44 of a layer, against the measured 0.5), and the mean absolute error was 0.18 eV (20% of the mean size) in rev-vdW-DF2, 0.33 (37%) in r²SCAN+rVV10, 0.18 (21%) in optB88-vdW and 0.27 (30%) in RPBE. These are too few for a pass.", "A lower arrangement may exist. A fragment that is no step's reactant has seldom had such a start.", "Of 161 random states and tops on covered faces, a search twice as long from another seed found one lower by over 0.1 eV for 29 (18%), by 1.12 eV at most, and only a higher one for 25. It found one for 1 of the 2 that had none.", "In 14 random cases with no spin in the narrower cells, VASP's r²SCAN+rVV10 gave the saddles' heights over their two ends within 0.008 eV of this program's on average (1.0% of their mean size), and 0.04 eV at worst."], "search": "The learned potential PET-MAD relaxed 56 starts, and then 32 changes to the lowest. The starts brought the free molecule down onto the layer or into a hole in it, or took its poses from the clean face, so a lower form may lie behind a barrier. Another learned potential relaxed the lowest again. DFT relaxed 4 of the proposed structures.", "reaction": "Ni(PF3)4(g) → Ni(PF3)4*", "its_energy_eV": {"covered": {"rev-vdW-DF2": -0.5, "r²SCAN+rVV10": -0.68, "optB88-vdW": -0.7, "RPBE": 0.35, "range": "1.05 eV, 188% of their mean size (0.20 eV without RPBE)", "signs": "differ, but only by RPBE's"}, "clean": {"rev-vdW-DF2": -0.45, "r²SCAN+rVV10": -0.52, "optB88-vdW": -0.63, "RPBE": 0.18}}, "rise_from_the_clean_face_eV": {"rev-vdW-DF2": -0.06, "r²SCAN+rVV10": -0.16, "optB88-vdW": -0.07, "RPBE": 0.17, "range": "0.33 eV, 287% of their mean size (0.10 eV without RPBE)", "signs": "differ, but only by RPBE's"}, "in_rev-vdW-DF2": {"bonded": "it lies clear of the slab", "bonded_on_the_clean_face": "no bond to the slab", "bonds_to_the_slab_Å": "none, and the nearest contact is 3.98 Å", "own_bonds_Å": {"Ni1–P3": 2.1, "F2–P3": 1.58, "P3–F4": 1.58, "P3–F5": 1.58, "Ni1–P7": 2.09, "F6–P7": 1.58, "P7–F8": 1.58, "P7–F9": 1.58, "Ni1–P11": 2.1, "F10–P11": 1.58, "P11–F12": 1.58, "P11–F13": 1.58, "Ni1–P15": 2.09, "F14–P15": 1.58, "P15–F16": 1.59, "P15–F17": 1.58}, "bader_charge_e": -0.06, "bader_charges_e": {"Ni1": -0.0, "F2": -0.8, "P3": 2.37, "F4": -0.79, "F5": -0.79, "F6": -0.81, "P7": 2.37, "F8": -0.79, "F9": -0.79, "F10": -0.79, "P11": 2.38, "F12": -0.79, "F13": -0.79, "F14": -0.8, "P15": 2.36, "F16": -0.81, "F17": -0.79}, "work_function_eV": {"the_layer_alone": 4.2, "with_it": 4.15}, "wavenumbers_cm-1": "11 15 16 19 23 26 28 41 43 45 50 52 58 64 66 153 154 157 189 201 203 206 206 207 312 314 317 336 338 340 355 355 359 361 362 480 482 486 498 784 799 806 813 817 819 828 836 840 843 844 897", "to_the_nearest_spectators_Å": ["F6–H(l) 2.57", "F6–H(l) 2.58", "F6–H(l) 2.62"], "structure_Å": "Ni1 0.00 0.00 5.83; F2 1.49 2.62 4.74; P3 1.61 1.34 5.65; F4 2.11 2.06 6.96; F5 3.01 0.83 5.14; F6 -1.92 0.54 3.36; P7 -1.72 0.76 4.91; F8 -3.13 0.23 5.39; F9 -2.03 2.30 4.96; F10 0.71 -0.95 8.79; P11 -0.39 -0.29 7.87; F12 -1.61 -1.20 8.30; F13 -0.72 0.96 8.78; F14 1.93 -2.16 4.48; P15 0.46 -1.85 4.96; F16 -0.31 -2.30 3.65; F17 0.22 -3.17 5.80; H(l) -3.11 -0.95 1.64; H(l) -0.87 2.64 2.30; H(l) -3.11 2.34 1.86"}, "run_times": ["a search for a fragment's layers with the learned potential PET-MAD (208 atoms): 7,229 s on 16 vCPUs (AMD EPYC).", "anneals by molecular dynamics, and relaxations with a learned potential, and not DFT (160 atoms): 161 s on one shared H100.", "relaxations with a learned potential, and not DFT, 2 runs (160 to 177 atoms): 2 to 3 s each on one shared H100.", "rev-vdW-DF2 relaxation of a slab in our DFT code, 8 runs (160 to 177 atoms): 158 to 1,109 s each on 16 vCPUs (AMD EPYC, Intel Xeon).", "rev-vdW-DF2 single point on a slab in our DFT code, with a search for lower electronic states, 4 runs (160 to 177 atoms): 44 to 1,253 s each on 16 vCPUs (AMD EPYC, Intel Xeon).", "a search for a fragment's poses with the learned potential PET-MAD (129 atoms): 762 s on 16 vCPUs (AMD EPYC).", "a search for a fragment's poses among spectators with the learned potential PET-MAD (177 atoms): 1,257 s on 16 vCPUs (Intel Xeon).", "r²SCAN+rVV10 single point on a slab in our DFT code, with a search for lower electronic states, 2 runs (160 to 177 atoms): 248 to 762 s each on 16 vCPUs (AMD EPYC, Intel Xeon).", "optB88-vdW single point on a slab in our DFT code, with a search for lower electronic states, 2 runs (160 to 177 atoms): 165 to 219 s each on 16 vCPUs (AMD EPYC, Intel Xeon).", "RPBE single point on a slab in our DFT code, with a search for lower electronic states, 2 runs (160 to 177 atoms): 100 to 197 s each on 16 vCPUs (AMD EPYC, Intel Xeon).", "rev-vdW-DF2 force constants of an adsorbate by finite differences in our DFT code, 3 runs (177 atoms): 1,114 to 2,533 s each on 16 vCPUs (Intel Xeon)."]}